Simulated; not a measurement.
{"formula": "Ba3ZnGe2O8", "space_group": "P-3m1", "property": "effective masses", "method": {"name": "r²SCAN without spin–orbit coupling or phonons, as the bare bands' conductivity masses, averaged over each edge's carriers at 300 K", "program": "The DFT code and BoltzTraP2 26.3.1", "known_error": "We have no test on bands as narrow as its holes', whose masses depend strongly on the functional, and whose real carriers often hop as small polarons, while in our tests the electrons' masses of 12 semiconductors were 8% off HSE06's."}, "notes": ["A carrier's mass is the harmonic mean over directions.", "The distance to the next band is the least at one k-point, among the states within 0.1 eV of the edge.", "Coordinates of k are in the reciprocal axes of the conventional cell.", "The remaining notes are on the crystal's structure and ground state.", "The gap in r²SCAN is typically 20 to 30% too narrow, by our tests."], "values": {"electron_mass_mₑ": 0.39, "electron_masses_by_direction_mₑ": {"in the ab plane": 0.37, "along c": 0.44}, "electron_density_of_states_mass_mₑ": 0.38, "effective_density_of_conduction_states_at_300_K_per_cm3": 5.9e+18, "conduction_bottom_at": "Γ", "distance_to_the_next_conduction_band_eV": 1.71, "hole_mass_mₑ": 3.5, "hole_masses_by_direction_mₑ": {"in the ab plane": 4.3, "along c": 2.6}, "hole_density_of_states_mass_mₑ": 14, "effective_density_of_valence_states_at_300_K_per_cm3": 1.3e+21, "valence_top_at": "near k = (0.25, 0, 0.2)", "distance_to_the_next_valence_band_eV": 0.0}, "structure": {"cell": {"a": 5.727, "c": 7.393}, "sites": [["Ba", "1a", 0, 0, 0], ["Ba", "2d", "1/3", "2/3", 0.342], ["Zn", "1b", 0, 0, 0.5], ["Ge", "2d", "1/3", "2/3", 0.7744], ["O", "2d", "1/3", "2/3", 0.0066], ["O", "6i", 0.1687, 0.8313, 0.6803]], "relaxed_in": "r²SCAN", "starting_structure": "a calculated one from the Alexandria database"}, "ground_state": {"method": "r²SCAN", "program": "dft", "energy_above_hull_meV_per_atom": 42, "magnetic_order": "none"}, "run_times": {"this_property": ["r²SCAN single point with band energies, 2 runs (14 atoms, 48 k-points): 5 s (bands at 1 k-point) and 14 s (bands at 38 k-points) on 4 vCPUs (AMD EPYC).", "r²SCAN single point with band energies, 5 runs (14 atoms, 48 k-points): from 6 s (bands at 253 k-points) to 13 s (bands at 320 k-points) on 16 vCPUs (AMD EPYC), summing to 48 s.", "BoltzTraP2, band interpolation and Boltzmann transport (14 atoms, 12 bands, 584 irreducible k-points): 29 s on 4 vCPUs (AMD EPYC).", "Together these used 16 vCPU-minutes."]}}